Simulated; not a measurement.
{"formula": "ZnSbAsO6", "space_group": "P-31c", "property": "Mössbauer parameters", "of": {"nucleus": "121Sb"}, "method": {"name": "r²SCAN", "program": "dft", "known_error": "In our tests its isomer shifts missed 16 measured ones by 0.5 mm/s on average, and its quadrupole couplings missed 83 measured ones of various elements, three of them Sb's, by 10% in the median."}, "notes": ["The parameters are for atoms at rest. Velocities are for the γ ray of 37.13 keV. The coupling is eQVzz, for the ground level's tabulated quadrupole moment Q of −543 mb (Stone, IAEA, INDC(NDS)-0833, 2021).", "The isomer shift is against InSb, from the density at the nucleus by a straight line that is fitted to the measured shifts of 16 sites. In our tests that line put InSb itself at +0.47 mm/s, and not at zero. How well it ranks similar crystals hasn't been tested.", "Spin–orbit coupling is left out, which can move the gradients at and beside Sb. In our tests it moved some heavy elements' by next to nothing, and Bi's in Bi₂Se₃ by over half.", "The remaining notes are on the crystal's structure and ground state.", "The gap in r²SCAN is typically 20 to 30% too narrow, by our tests."], "structure": {"cell": {"a": 4.994, "c": 8.97}, "sites": [["Zn", "2b", 0, 0, 0], ["Sb", "2c", "1/3", "2/3", 0.25], ["As", "2d", "2/3", "1/3", 0.25], ["O", "12i", 0.0215, 0.3685, 0.6347]], "relaxed_in": "r²SCAN", "starting_structure": "a calculated one from the Alexandria database"}, "values": {"sites": {"Sb": {"isomer_shift_mm_per_s": 7.96, "quadrupole_coupling_mm_per_s": -3.12, "Vzz_1e21_V_per_m2": 7.12, "asymmetry": 0, "Vzz_axis": "along c"}}}, "ground_state": {"method": "r²SCAN", "program": "dft", "energy_above_hull_meV_per_atom": 53, "magnetic_order": "none"}, "notes_on_the_results": {"notes": ["By Löwdin's projections, Sb's valence shell holds 0.99 s and 1.75 p electrons, of which the p orbital along the axis of Vzz holds 0.57 electrons, and the two across it 0.59 each on average. These counts move charge from anions to cations, so they compare only between sites with like neighbours, and to about 0.03 electron. In our tests an imbalance of under 0.2 electron followed the gradient poorly. In a few test crystals an s electron was worth about −19 mm/s of shift, and a p electron +1."]}, "run_times": {"this_property": ["r²SCAN single point with electric field gradients (18 atoms, 320 k-points): 17 s on 4 vCPUs (AMD EPYC).", "r²SCAN single point (18 atoms, 320 k-points): 13 s on 4 vCPUs (AMD EPYC).", "Together these used 2.0 vCPU-minutes."]}}